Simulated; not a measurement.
{"material": "Ti(0001) on Ga₂O₃(100) (β-gallia structure)", "family": "metal films on ceramics with which they would react", "design": {"metal": "Ti(0001)", "substrate": "Ga2O3(100)"}, "interface": "Ti(0001) on Ga₂O₃(100) (β-gallia structure)", "metal_structure": "hcp", "model": "A clean film on a clean face, at 0 K. It is strained to a common cell with at least six of its atoms to a layer, and never to a smaller one or a multiple of that, even where the two lattices match, so it usually meets the face at many different sites. The work of adhesion is the work to part them, or twice the metal's surface energy if that is less. The contact angle follows from it by the Young–Dupré equation.", "method": "r²SCAN+rVV10 with PAW at 450 eV, in the DFT code. The learned potential PET-MAD searched for the face's reconstruction and the film's placing, and DFT relaxed the lowest that it found, with the ceramic's lower half held and the film's outer layers rigid. There is no dipole correction. Each material's crystal and surface energy, and an insulator's band edges, were calculated once beforehand, and aren't among this design's timed runs.", "check_against_measurements": {"summary": "This method failed its check. On 45 pairs that would react, changes in the work of adhesion were 1.3 J/m² from those of liquid drops, mostly read at second hand, where 0.45 was allowed and predicting none gives 0.94. Under half of the large changes had the right sign. The drops' works were divided by 0.78, for temperature. A real drop lies on the products of its reaction, while this film lies on the unreacted crystal. The angle was not scored, and the height and any barrier are unchecked.", "properties": {}}, "warnings": ["A barrier below about 1 eV may be no barrier at all, since r²SCAN's Fermi level stops near its own conduction edge, which lies up to 0.8 eV below HSE06's."], "caution": "Some of these results are doubtful; see the notes after them.", "work_of_adhesion_J_per_m2": 3.42, "work_to_part_J_per_m2": 3.42, "work_to_part_before_sides_relax_J_per_m2": 11.19, "work_to_part_by_PET_MAD_J_per_m2": 1.92, "given_back_as_sides_relax_J_per_m2": {"film": 0.22, "ceramic": 7.55}, "contact_angle_degrees": 65, "metal_surface_energy_J_per_m2": 2.4, "ceramic_surface_energy_mean_of_both_faces_J_per_m2": 0.88, "first_layer_above_highest_ceramic_atom_angstrom": 0.78, "first_layer_to_nearest_ceramic_atom": {"Ti–O": {"least_angstrom": 1.86, "mean_angstrom": 1.96, "film_atoms": 12, "film_atoms_near_the_least": 12, "near_means_within_angstrom": 0.35}, "Ti–Ga": {"least_angstrom": 2.61, "mean_angstrom": 2.92, "film_atoms": 12, "film_atoms_near_the_least": 8, "near_means_within_angstrom": 0.35}}, "in_the_top_angstrom_of_a_cell_of_the_bare_face": "2 O and 2 Ga", "area_angstrom2": 87.8, "film_principal_strains": [-0.0035, -0.0106], "angle_as_laid_between_film_shortest_in_plane_bond_and_face_shortest_repeat_degrees": 29.8, "k_mesh": [4, 2, 1], "electron_barrier_with_HSE06_edges_eV": 0.33, "ceramic_HSE06_gap_on_its_mesh_eV": 4.26, "barrier_range_over_the_middle_atoms_eV": 0.68, "barrier_definition": "The bulk's HSE06 conduction edge, lined up on the electrostatic potential at the slab's middle atoms, less the slab's r²SCAN+rVV10 Fermi level. The range is the span of those atoms' line-ups. That span is between single sites of a thin, relaxed slab, and isn't the mean's error. In 173 test designs the innermost atoms alone moved the mean by at most about 0.25 eV.", "bulk_HSE06_and_r2SCAN_edges_seconds_on_16_CPUs": 66, "crystals": ["Ga₂O₃ is indexed in C2/m, with a = 12.210 Å, b = 3.032 Å, c = 5.794 Å, β = 103.8°, as DFT relaxed it."], "structure_relaxed_by_PET_MAD": {"cell_angstrom": [[0.0, 5.794, 0.0], [-15.161, 0.0, 0.0], [0.0, 0.0, 30.194]], "elements": ["O", "O", "O", "O", "O", "O", "O", "O", "O", "O", "Ga", "Ga", "Ga", "Ga", "Ga", "Ga", "Ga", "Ga", "Ga", "Ga", "O", "O", "O", "O", "O", "O", "O", "O", "O", "O", "Ga", "Ga", "Ga", "Ga", "Ga", "Ga", "Ga", "Ga", "Ga", "Ga", "O", "O", "O", "O", "O", "O", "O", "O", "O", "O", "O", "O", "O", "O", "O", "O", "O", "O", "O", "O", "Ga", "Ga", "Ga", "Ga", "Ga", "Ga", "Ga", "Ga", "Ga", "Ga", "O", "O", "O", "O", "O", "O", "O", "O", "O", "O", "Ga", "Ga", "Ga", "Ga", "Ga", "Ga", "Ga", "Ga", "Ga", "Ga", "O", "O", "O", "O", "O", "O", "O", "O", "O", "O", "Ti", "Ti", "Ti", "Ti", "Ti", "Ti", "Ti", "Ti", "Ti", "Ti", "Ti", "Ti", "Ti", "Ti", "Ti", "Ti", "Ti", "Ti", "Ti", "Ti", "Ti", "Ti", "Ti", "Ti", "Ti", "Ti", "Ti", "Ti", "Ti", "Ti", "Ti", "Ti", "Ti", "Ti", "Ti", "Ti", "Ti", "Ti", "Ti", "Ti", "Ti", "Ti", "Ti", "Ti", "Ti", "Ti", "Ti", "Ti"], "positions_angstrom": [[-12.13, 5.622, 5.5], [-9.098, 5.622, 5.5], [-6.066, 5.622, 5.5], [-3.034, 5.622, 5.5], [-0.001, 5.622, 5.5], [-12.127, 3.113, 5.521], [-9.095, 3.113, 5.521], [-6.063, 3.113, 5.521], [-3.031, 3.113, 5.521], [-15.16, 3.113, 5.521], [-10.614, 4.37, 5.765], [-7.582, 4.37, 5.765], [-4.549, 4.37, 5.765], [-1.517, 4.37, 5.765], [-13.646, 4.37, 5.765], [-12.128, 1.465, 6.404], [-9.096, 1.465, 6.404], [-6.063, 1.465, 6.404], [-3.031, 1.465, 6.404], [-15.16, 1.465, 6.404], [-10.612, 1.456, 7.475], [-7.58, 1.456, 7.475], [-4.548, 1.456, 7.475], [-1.515, 1.456, 7.475], [-13.644, 1.456, 7.475], [-10.612, 4.403, 7.658], [-7.58, 4.403, 7.658], [-4.548, 4.403, 7.658], [-1.515, 4.403, 7.658], [-13.644, 4.403, 7.658], [-12.128, 4.366, 8.669], [-9.096, 4.366, 8.669], [-6.064, 4.366, 8.669], [-3.032, 4.366, 8.669], [-15.16, 4.366, 8.669], [-10.613, 1.556, 9.451], [-7.581, 1.556, 9.451], [-4.548, 1.556, 9.451], [-1.516, 1.556, 9.451], [-13.645, 1.556, 9.451], [-12.129, 2.764, 9.529], [-9.097, 2.764, 9.529], [-6.064, 2.764, 9.529], [-3.032, 2.764, 9.529], [0.0, 2.764, 9.529], [-12.129, 0.158, 9.618], [-9.097, 0.158, 9.618], [-6.064, 0.158, 9.618], [-3.032, 0.158, 9.618], [0.0, 0.158, 9.618], [-10.593, 1.331, 11.499], [-7.556, 1.33, 11.539], [-4.564, 1.329, 11.538], [-1.545, 1.315, 11.507], [-13.643, 1.322, 11.452], [-10.593, 4.494, 11.599], [-7.553, 4.526, 11.663], [-4.568, 4.504, 11.63], [-1.551, 4.545, 11.639], [-13.645, 4.485, 11.498], [-12.129, 5.704, 11.544], [-9.092, 5.727, 11.576], [-6.047, 5.744, 11.642], [-3.075, 5.739, 11.628], [0.011, 5.716, 11.546], [-10.602, 2.898, 12.5], [-7.623, 2.908, 12.507], [-4.567, 2.908, 12.52], [-1.476, 2.907, 12.426], [-13.623, 2.904, 12.406], [-12.152, 2.895, 13.548], [-9.11, 2.899, 13.656], [-6.1, 2.885, 13.63], [-2.998, 2.873, 13.524], [-15.115, 2.897, 13.523], [-12.163, 0.042, 13.456], [-9.079, 0.06, 13.517], [-5.966, 0.038, 13.747], [-3.159, 0.024, 13.712], [0.034, 0.052, 13.455], [-10.641, 0.01, 14.426], [-7.591, 0.019, 14.544], [-4.551, 0.005, 14.945], [-1.494, 0.001, 14.418], [-13.646, 0.022, 14.488], [-12.161, 2.92, 15.478], [-9.31, 2.917, 15.64], [-6.38, 2.904, 15.508], [-2.734, 2.9, 15.396], [0.096, 2.905, 15.462], [-10.718, 4.34, 15.515], [-7.718, 4.425, 15.786], [-4.544, 4.561, 16.439], [-1.326, 4.32, 15.485], [-13.62, 4.348, 15.636], [-10.732, 1.476, 15.514], [-7.728, 1.367, 15.839], [-4.52, 1.227, 16.451], [-1.322, 1.472, 15.495], [-13.618, 1.463, 15.672], [-11.017, 4.256, 17.603], [-11.033, 7.278, 17.552], [-13.621, 5.767, 17.562], [-16.307, 4.244, 17.548], [-13.668, 8.654, 17.762], [-16.308, 7.318, 17.534], [-18.816, 5.782, 17.784], [-21.33, 4.285, 17.687], [-18.942, 8.684, 17.667], [-21.334, 7.267, 17.656], [-23.587, 5.735, 17.471], [-23.89, 8.59, 18.241], [-10.195, 5.789, 19.864], [-10.476, 8.658, 20.113], [-12.843, 7.161, 19.93], [-15.359, 5.775, 19.813], [-12.853, 4.371, 19.934], [-15.365, 8.666, 19.996], [-17.883, 7.232, 19.96], [-20.382, 5.757, 19.953], [-17.888, 4.304, 19.964], [-20.466, 8.646, 19.982], [-22.888, 7.077, 20.058], [-22.927, 4.375, 20.052], [-11.178, 4.309, 22.381], [-11.178, 7.206, 22.381], [-13.705, 5.758, 22.381], [-16.232, 4.309, 22.381], [-13.705, 8.655, 22.381], [-16.232, 7.206, 22.381], [-18.759, 5.758, 22.381], [-21.286, 4.309, 22.381], [-18.759, 8.655, 22.381], [-21.286, 7.206, 22.381], [-23.812, 5.758, 22.381], [-23.812, 8.655, 22.381], [-10.336, 5.758, 24.694], [-10.336, 8.655, 24.694], [-12.863, 7.206, 24.694], [-15.389, 5.758, 24.694], [-12.863, 4.309, 24.694], [-15.389, 8.655, 24.694], [-17.916, 7.206, 24.694], [-20.443, 5.758, 24.694], [-17.916, 4.309, 24.694], [-20.443, 8.655, 24.694], [-22.97, 7.206, 24.694], [-22.97, 4.309, 24.694]]}, "structure_relaxed_by_DFT": {"cell_angstrom": [[0.0, 5.794, 0.0], [-15.161, 0.0, 0.0], [0.0, 0.0, 30.194]], "elements": ["O", "O", "O", "O", "O", "O", "O", "O", "O", "O", "Ga", "Ga", "Ga", "Ga", "Ga", "Ga", "Ga", "Ga", "Ga", "Ga", "O", "O", "O", "O", "O", "O", "O", "O", "O", "O", "Ga", "Ga", "Ga", "Ga", "Ga", "Ga", "Ga", "Ga", "Ga", "Ga", "O", "O", "O", "O", "O", "O", "O", "O", "O", "O", "O", "O", "O", "O", "O", "O", "O", "O", "O", "O", "Ga", "Ga", "Ga", "Ga", "Ga", "Ga", "Ga", "Ga", "Ga", "Ga", "O", "O", "O", "O", "O", "O", "O", "O", "O", "O", "Ga", "Ga", "Ga", "Ga", "Ga", "Ga", "Ga", "Ga", "Ga", "Ga", "O", "O", "O", "O", "O", "O", "O", "O", "O", "O", "Ti", "Ti", "Ti", "Ti", "Ti", "Ti", "Ti", "Ti", "Ti", "Ti", "Ti", "Ti", "Ti", "Ti", "Ti", "Ti", "Ti", "Ti", "Ti", "Ti", "Ti", "Ti", "Ti", "Ti", "Ti", "Ti", "Ti", "Ti", "Ti", "Ti", "Ti", "Ti", "Ti", "Ti", "Ti", "Ti", "Ti", "Ti", "Ti", "Ti", "Ti", "Ti", "Ti", "Ti", "Ti", "Ti", "Ti", "Ti"], "positions_angstrom": [[-12.13, 5.622, 5.5], [-9.098, 5.622, 5.5], [-6.066, 5.622, 5.5], [-3.034, 5.622, 5.5], [-0.001, 5.622, 5.5], [-12.127, 3.113, 5.521], [-9.095, 3.113, 5.521], [-6.063, 3.113, 5.521], [-3.031, 3.113, 5.521], [-15.16, 3.113, 5.521], [-10.614, 4.37, 5.765], [-7.582, 4.37, 5.765], [-4.549, 4.37, 5.765], [-1.517, 4.37, 5.765], [-13.646, 4.37, 5.765], [-12.128, 1.465, 6.404], [-9.096, 1.465, 6.404], [-6.063, 1.465, 6.404], [-3.031, 1.465, 6.404], [-15.16, 1.465, 6.404], [-10.612, 1.456, 7.475], [-7.58, 1.456, 7.475], [-4.548, 1.456, 7.475], [-1.515, 1.456, 7.475], [-13.644, 1.456, 7.475], [-10.612, 4.403, 7.658], [-7.58, 4.403, 7.658], [-4.548, 4.403, 7.658], [-1.515, 4.403, 7.658], [-13.644, 4.403, 7.658], [-12.128, 4.366, 8.669], [-9.096, 4.366, 8.669], [-6.064, 4.366, 8.669], [-3.032, 4.366, 8.669], [-15.16, 4.366, 8.669], [-10.613, 1.556, 9.451], [-7.581, 1.556, 9.451], [-4.548, 1.556, 9.451], [-1.516, 1.556, 9.451], [-13.645, 1.556, 9.451], [-12.129, 2.764, 9.529], [-9.097, 2.764, 9.529], [-6.064, 2.764, 9.529], [-3.032, 2.764, 9.529], [0.0, 2.764, 9.529], [-12.129, 0.158, 9.618], [-9.097, 0.158, 9.618], [-6.064, 0.158, 9.618], [-3.032, 0.158, 9.618], [0.0, 0.158, 9.618], [-10.604, 1.328, 11.435], [-7.549, 1.349, 11.492], [-4.569, 1.326, 11.513], [-1.556, 1.289, 11.466], [-13.635, 1.33, 11.426], [-10.584, 4.55, 11.42], [-7.542, 4.55, 11.514], [-4.563, 4.488, 11.585], [-1.576, 4.508, 11.556], [-13.649, 4.538, 11.312], [-12.125, 5.718, 11.559], [-9.068, 5.744, 11.617], [-6.036, 5.737, 11.676], [-3.07, 5.72, 11.697], [-0.018, 5.7, 11.578], [-10.666, 2.958, 12.29], [-7.583, 2.971, 12.416], [-4.622, 2.908, 12.53], [-1.552, 2.883, 12.397], [-13.644, 2.997, 12.239], [-12.167, 3.031, 13.33], [-9.173, 2.983, 13.337], [-6.14, 2.962, 13.593], [-3.063, 2.788, 13.486], [-15.116, 2.887, 13.305], [-12.139, -0.077, 13.459], [-9.024, 0.015, 13.562], [-5.986, -0.038, 13.687], [-3.104, -0.091, 13.726], [0.09, -0.102, 13.468], [-10.636, 0.054, 14.468], [-7.52, 0.537, 14.604], [-4.564, -0.157, 14.868], [-1.446, -0.326, 14.606], [-13.667, 0.715, 14.332], [-12.546, 2.686, 15.241], [-9.301, 2.925, 15.226], [-6.859, 2.661, 15.501], [-2.516, 2.915, 15.306], [0.014, 3.287, 15.231], [-10.227, 4.532, 15.737], [-7.025, 5.458, 16.417], [-4.544, 4.282, 16.273], [-2.074, 5.503, 16.582], [-12.226, 5.673, 16.657], [-10.82, 1.751, 15.25], [-9.178, 1.029, 16.81], [-4.492, 1.113, 16.32], [-1.198, 1.524, 15.198], [-14.452, 1.154, 16.763], [-11.382, 4.135, 17.557], [-11.028, 6.972, 17.387], [-13.72, 5.632, 17.85], [-16.4, 4.113, 17.7], [-13.809, 8.531, 17.684], [-16.265, 7.024, 17.255], [-18.832, 5.571, 17.686], [-21.274, 4.107, 17.62], [-18.922, 8.472, 17.582], [-21.291, 6.855, 17.644], [-23.945, 5.024, 17.236], [-23.61, 8.194, 17.905], [-10.355, 5.636, 19.855], [-10.377, 8.504, 19.854], [-12.784, 7.11, 19.919], [-15.514, 5.581, 19.929], [-12.874, 4.139, 20.005], [-15.416, 8.44, 19.923], [-17.896, 7.055, 19.831], [-20.45, 5.534, 19.95], [-18.019, 4.096, 19.924], [-20.536, 8.38, 19.864], [-22.926, 6.873, 20.023], [-22.96, 4.152, 19.91], [-11.228, 4.113, 22.316], [-11.228, 7.01, 22.316], [-13.754, 5.562, 22.316], [-16.281, 4.113, 22.316], [-13.754, 8.459, 22.316], [-16.281, 7.01, 22.316], [-18.808, 5.562, 22.316], [-21.335, 4.113, 22.316], [-18.808, 8.459, 22.316], [-21.335, 7.01, 22.316], [-23.862, 5.562, 22.316], [-23.862, 8.459, 22.316], [-10.385, 5.562, 24.629], [-10.385, 8.459, 24.629], [-12.912, 7.01, 24.629], [-15.439, 5.562, 24.629], [-12.912, 4.113, 24.629], [-15.439, 8.459, 24.629], [-17.966, 7.01, 24.629], [-20.493, 5.562, 24.629], [-17.966, 4.113, 24.629], [-20.493, 8.459, 24.629], [-23.02, 7.01, 24.629], [-23.02, 4.113, 24.629]]}, "notes_on_the_results": {"warnings": ["This interface has reacted: the film has pulled 2 O out of place, breaking each one's shortest bond to the ceramic. So these works are not those of an intact interface.", "The ceramic's top, from which the height is taken, is at its highest O, and 1.28 Å above the bare face's. Of the atoms in its outer 1 Å, 8 of 10 O have risen by 0.22 to 1.28 Å, 2 of 10 Ga have risen by 0.22 to 0.23 Å, 2 of 10 O have sunk by 0.28 to 0.33 Å and 2 of 10 Ga have sunk by 0.18 to 0.32 Å. The rest have kept their heights within 0.1 Å.", "The ceramic itself would cleave for less than the work of adhesion, at 1.76 J/m².", "By PET-MAD's energies of known phases, these two would react, by 0.88 eV an atom. This is their contact before any new phase has grown."]}, "run_times": ["search of a film's placings with PET-MAD (148 atoms): 200 s on 16 vCPUs (Intel Xeon).", "r²SCAN+rVV10 relaxation of a slab, 8 runs (48 to 148 atoms): 47 to 4,944 s each on 16 vCPUs (Intel Xeon).", "r²SCAN+rVV10 levels of a slab (148 atoms): 110 s on 16 vCPUs (AMD EPYC)."]}